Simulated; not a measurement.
{"fragment": "CH2OH", "formula": "CH3O", "covered_by": "O*, 6 in the cell, or 5.9 a nm²", "face": "Ru(0001)", "about": "Part of a network of reactions for the thermal atomic layer deposition of Ru on itself. The slab was cut from the crystal at rev-vdW-DF2's lattice (a = 2.711, c = 4.276 Å), and is 6.4 Å thick, with its lowest 50% of atoms held. In rev-vdW-DF2's tests of this slab with Cl, CO and an adatom, a finer k-mesh than the energies' moved an energy of adsorption by up to 0.01 eV (0.5%), a wider cell (where the site was the same) by 0.01 eV (0.6%), and more held layers by 0.07 eV (3.3%), where the percentages are of those energies' mean size.", "method": "Plane-wave PAW DFT in our DFT code. rev-vdW-DF2 made the structures and vibrations, from starts that learned potentials proposed, and r²SCAN+rVV10, optB88-vdW and RPBE are single points on those structures. optB88-vdW is close kin to rev-vdW-DF2, so their agreement shows little. RPBE has no dispersion, so it binds large fragments too weakly, to the slab and to each other. A star marks what is adsorbed. Energies are electronic, with no zero-point energy unless they say so. PET-MAD ran with D3 dispersion. The slab is Ru64, with its lowest 32 atoms held, in a cell of 1.02 nm² by 22.5 Å, with a dipole correction. Its k-mesh is 2×2 shifted for structures and 3×3 shifted for energies, which are extrapolated from a Gaussian smearing of 0.2 eV. Each energy had a search for lower electronic states. rev-vdW-DF2's also tested for a magnet, and the other methods have spin only where it found one. In a bond or a structure the slab's atoms are marked (s) and the layer's (l), and z is from the slab's highest atom under the layer alone. Atoms count as bonded within 1.22 times the sum of their covalent radii plus 0.1 Å, and hollows of different stacking aren't told apart. Wavenumbers are with the slab held still, so by the reduced mass the stretch of a bond to one of its atoms is too low, by up to about half where that atom is much the lighter. The layer is held still too, so the stretch of a heavy atom's bond to one of its light atoms can be several times too low. The layer's copies are spectators, and whatever the equation names is added to them. Every structure has that same count, which stay whole on the slab but are arranged anew, and its energy is taken against the layer alone, as its own search arranged it, which needn't be the lowest way. What is added can squeeze the spectators into the rest of a small cell, which can cost more than on a wide face at this coverage. Only a metal atom that is added, bare or in a complex, may bond to spectators, and not if one of its ligands is their like. Any other bond to one counts as another species, and so as another step. Whether such a layer would form, or last at a process's temperature, isn't tested here.", "the_layer_alone_in_rev-vdW-DF2": {"copies_by_their_bonds": {"O to 3 Ru": 6}}, "known_errors": ["Against 9 binding energies of H, O and small molecules on Ru, Rh and Ir, derived from measurements, the mean absolute error was 0.33 eV (29% of the mean size) in rev-vdW-DF2, 0.49 (43%) in r²SCAN+rVV10, 0.33 (29%) in optB88-vdW and 0.29 (25%) in RPBE. In rev-vdW-DF2, all of them were too strong. RPBE's error is mostly that of NH₃ and two alkanes, which it binds too weakly or not at all. In rev-vdW-DF2, 7 differences between them of over 0.2 eV (0.61 on average) were 25% off, and 100% had the right sign. So rev-vdW-DF2 missed our pass mark (0.2 eV and 25%, with differences under 50% off and 85% right in sign). Trends between faces are barely tested. No measured case had a halogen, a precursor or a large ligand, or was on Mo or a compound.", "That check is of clean faces. Among spectators only two values were checked, water's binding among O on Ru and CO's barrier to burning among O on Rh (with 0.44 of a layer, against the measured 0.5), and the mean absolute error was 0.18 eV (20% of the mean size) in rev-vdW-DF2, 0.33 (37%) in r²SCAN+rVV10, 0.18 (21%) in optB88-vdW and 0.27 (30%) in RPBE. These are too few for a pass.", "A lower arrangement may exist. A fragment that is no step's reactant has seldom had such a start.", "Of 161 random states and tops on covered faces, a search twice as long from another seed found one lower by over 0.1 eV for 29 (18%), by 1.12 eV at most, and only a higher one for 25. It found one for 1 of the 2 that had none.", "In 14 random cases with no spin in the narrower cells, VASP's r²SCAN+rVV10 gave the saddles' heights over their two ends within 0.008 eV of this program's on average (1.0% of their mean size), and 0.04 eV at worst."], "search": "The learned potential PET-MAD relaxed 72 starts, and then 32 changes to the lowest. Some were set aside, as it bonded to a spectator (9 starts). Another learned potential relaxed the lowest again. DFT relaxed 5 of the proposed structures.", "reaction": "CH4(g) + H2O(g) → CH2OH* + 1.5 H2(g)", "its_energy_eV": {"covered": {"rev-vdW-DF2": 0.95, "r²SCAN+rVV10": 1.0, "optB88-vdW": 0.93, "RPBE": 1.87, "range": "0.94 eV, 79% of their mean size (0.07 eV without RPBE)", "signs": "agree"}, "clean": {"rev-vdW-DF2": 0.78, "r²SCAN+rVV10": 0.74, "optB88-vdW": 0.83, "RPBE": 1.71}}, "rise_from_the_clean_face_eV": {"rev-vdW-DF2": 0.17, "r²SCAN+rVV10": 0.27, "optB88-vdW": 0.11, "RPBE": 0.16, "range": "0.16 eV, 90% of their mean size (0.16 eV without RPBE)", "signs": "agree"}, "in_rev-vdW-DF2": {"bonded": "C to 1 Ru; O to 1 Ru", "bonded_on_the_clean_face": "C to 2 Ru; H to 1 Ru; O to 1 Ru", "bonds_to_the_slab_Å": {"C1–Ru(s)": [2.13], "O4–Ru(s)": [2.2]}, "own_bonds_Å": {"C1–H2": 1.1, "C1–H3": 1.1, "C1–O4": 1.48, "O4–H5": 0.98}, "bader_charge_e": -0.14, "bader_charges_e": {"C1": 0.19, "H2": 0.05, "H3": 0.05, "O4": -1.01, "H5": 0.58}, "work_function_eV": {"the_layer_alone": 5.8, "with_it": 5.36}, "wavenumbers_cm-1": "128 160 174 334 485 600 631 804 1071 1144 1259 1393 2954 3031 3553", "to_the_nearest_spectators_Å": ["H5–O(l) 2.49", "H3–O(l) 2.61", "H2–O(l) 3.41"], "structure_Å": "C1 0.00 0.00 1.96; H2 0.30 -0.91 2.49; H3 0.41 0.89 2.45; O4 -1.48 0.05 2.04; H5 -1.74 0.94 2.35; Ru(s) 0.58 -0.05 -0.09; Ru(s) -2.00 -0.03 -0.10; O(l) -2.05 3.14 1.22; O(l) 0.75 3.11 1.13; O(l) -0.78 -3.88 1.19"}, "run_times": ["a search for a fragment's layers with the learned potential PET-MAD (82 atoms): 707 s on 16 vCPUs (AMD EPYC).", "anneals by molecular dynamics, and relaxations with a learned potential, and not DFT (70 atoms): 83 s on one shared H100.", "relaxations with a learned potential, and not DFT, 2 runs (70 to 75 atoms): 1 s each on one shared H100.", "rev-vdW-DF2 relaxation of a slab in our DFT code, 9 runs (70 to 75 atoms): 28 to 181 s each on 16 vCPUs (AMD EPYC, Intel Xeon).", "rev-vdW-DF2 single point on a slab in our DFT code, with a search for lower electronic states, 3 runs (70 to 75 atoms): 16 to 219 s each on 16 vCPUs (AMD EPYC).", "a search for a fragment's poses with the learned potential PET-MAD (69 atoms): 109 s on 16 vCPUs (AMD EPYC).", "a search for a fragment's poses among spectators with the learned potential PET-MAD (75 atoms): 206 s on 16 vCPUs (Intel Xeon).", "r²SCAN+rVV10 single point on a slab in our DFT code, with a search for lower electronic states, 2 runs (70 to 75 atoms): 106 to 209 s each on 16 vCPUs (AMD EPYC).", "optB88-vdW single point on a slab in our DFT code, with a search for lower electronic states, 2 runs (70 to 75 atoms): 38 to 72 s each on 16 vCPUs (AMD EPYC, Intel Xeon).", "RPBE single point on a slab in our DFT code, with a search for lower electronic states, 2 runs (70 to 75 atoms): 28 to 81 s each on 16 vCPUs (AMD EPYC, Intel Xeon).", "rev-vdW-DF2 force constants of an adsorbate by finite differences in our DFT code (75 atoms): 656 s on 16 vCPUs (AMD EPYC)."]}